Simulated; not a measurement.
{"formula": "NiHfTeO6", "space_group": "P-31c", "property": "refractive index and optical absorption", "method": {"name": "r²SCAN+U by independent particles, moved to HSE06's gap, without excitons, local fields, phonons or spin–orbit coupling", "program": "dft", "known_error": "We have no test on magnets, and in our tests on 54 other crystals with direct gaps over 1.2 eV, it missed the refractive index measured below the gap by 3% on average."}, "notes": ["In a magnet one shift for all transitions is crude, and those within an ion's own shell, which colour many such crystals, are missing. If p, d or f levels of Te form a band edge, spin–orbit coupling mixes them, which can brighten a weak or forbidden transition, though not one that parity forbids, and can shrink the spread between polarisations.", "The onsets share the error of HSE06's gap. In our tests on 44 magnetic insulators of 3d metals, HSE06 missed the measured gap, mostly an edge of absorption, by 0.7 eV on average, and was usually too wide.", "The remaining notes are on the crystal's structure and ground state.", "In our tests on oxides of divalent Mn or Ni, the gap in r²SCAN with a U was mostly too narrow, by up to 1.8 eV.", "r²SCAN+U can choose the wrong magnetic order, or give one to a crystal that really has none."], "structure": {"cell": {"a": 5.247, "c": 8.796}, "sites": [["Ni", "2b", 0, 0, 0], ["Hf", "2c", "1/3", "2/3", 0.25], ["Te", "2d", "2/3", "1/3", 0.25], ["O", "12i", 0.0222, 0.3596, 0.6305]], "relaxed_in": "r²SCAN+U (U = 2.4 eV on Ni)", "starting_structure": "a calculated one from the Alexandria database"}, "values": {"refractive_index_at_long_wavelengths": 1.99, "electronic_permittivity": 3.97, "refractive_index_at_589_nm": 2.03, "refractive_index_at_589_nm_by_polarisation": {"across c": 2.07, "along c": 1.95}, "birefringence_at_long_wavelengths": 0.118, "birefringence_at_589_nm": 0.124, "abbe_number": 37, "onset_of_direct_absorption_at_1_per_μm_eV": 4.58, "onset_above_band_gap_eV": 0.33, "onset_of_direct_absorption_at_10_per_μm_eV": 5.27, "direct_absorption_at_589_nm_per_μm": 0, "efficiency_of_an_ideal_solar_cell_0.5_μm_thick_by_direct_absorption_percent": 0.0}, "ground_state": {"method": "r²SCAN+U", "program": "dft", "energy_above_hull_meV_per_atom": 129, "magnetic_order": "antiferromagnetic"}, "notes_on_the_results": {"notes": ["Every transition is moved up by 1.13 eV, which makes the least direct gap 4.47 eV, as in HSE06. The band gap in HSE06 is 4.25 eV, and without phonons nothing is absorbed between the two.", "The transition across r²SCAN+U's least direct gap, at Γ, is weak: its Kane energy 2|p|²/m is 0.98 eV, as a mean over polarisations (0.00 across c and 2.9 along c). The first transition at that point whose mean Kane energy is 1 eV or more lies 0.87 eV higher.", "Some polarisation reaches 1 per μm at 4.49 eV, and at 4.80 eV all of them do, a spread of 0.31 eV. By axis, it is first reached at 4.80 eV across c and 4.49 eV along c.", "Up to 11 eV, the mean ε₂, smoothed by 0.1 eV, has peaks of 3.1 at 6.0 eV and 3.5 at 7.8 eV."]}, "run_times": {"this_property": ["HSE06 single point with band energies (18 atoms, 24 k-points, bands at 3 k-points, spin-polarised): 49 s on 16 vCPUs (AMD EPYC).", "r²SCAN+U single point with independent-particle optics (18 atoms, 245 k-points, 165 bands, k·p interpolation between the k-points, spin-polarised): 60 s on 16 vCPUs (AMD EPYC).", "r²SCAN+U single point with independent-particle optics (18 atoms, 245 k-points, 1 k-point for the optics, 47 empty bands, spin-polarised): 44 s on 16 vCPUs (AMD EPYC).", "Together these used 41 vCPU-minutes."]}}